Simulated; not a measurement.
{"formula": "Ti3Ni4P4", "space_group": "Immm", "property": "Bader charges", "method": {"name": "r²SCAN, with Bader's analysis of the density", "program": "our DFT code", "known_error": "In our tests on over 100 crystals, our DFT code's and VASP's mean charges of an element differed by 0.01 e in the median, and by about 0.3 e at most, in perchlorates, where our DFT code's match a calculation with all the electrons."}, "notes": ["Sites are numbered by element in the order of the structure's list, and are given only where an element's atoms differ by 0.05 e or more.", "A Bader charge is not an oxidation state: in a salt it's usually smaller, and in an alloy it also counts how the atoms share the space.", "Our own script averages the atoms' charges, and gives any maximum of the density on a bond between two like atoms of a non-metal or metalloid to those atoms.", "Electrons between the atoms, as in an electride, count as an atom's unless the density has a maximum there."], "caution": "The crystal's structure or ground state is in some doubt; see the notes after the results.", "structure": {"cell": {"a": 3.52, "b": 6.475, "c": 11.914}, "sites": [["Ti", "2a", 0, 0, 0], ["Ti", "4j", 0.5, 0, 0.3872], ["Ni", "8l", 0, 0.3036, 0.3242], ["P", "4h", 0, 0.2123, 0.5], ["P", "4i", 0, 0, 0.2227]], "relaxed_in": "r²SCAN", "starting_structure": "a calculated one from the Alexandria database"}, "values": {"mean_charges_e": {"Ti": 1.46, "Ni": -0.06, "P": -1.04}, "charges_of_unlike_sites_e": {"Ti1": 1.52, "Ti2": 1.42, "P1": -1.24, "P2": -0.84}, "mean_basin_volumes_Å3": {"Ti": 9.6, "Ni": 10.8, "P": 16.0}}, "ground_state": {"method": "r²SCAN", "program": "our DFT code", "energy_above_hull_meV_per_atom": 45, "magnetic_order": "none"}, "notes_on_the_results": {"notes": ["The remaining notes are on the crystal's structure and ground state.", "The crystal lies 45 meV per atom above another structure of this formula, one from OQMD in space group Pm."]}, "run_times": {"this_property": ["Our DFT code, r²SCAN single point with Bader charges (11 atoms, 768 k-points): 13 s on 16 vCPUs (AMD EPYC)."]}}